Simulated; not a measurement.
{"formula": "BaCo12B6", "space_group": "R-3m", "property": "magnetic ground state among collinear orders", "method": {"name": "r²SCAN", "program": "dft", "known_error": "On metals of V to Ni other than oxides and halides in our tests, it told rightly whether a magnet has a net moment or is an antiferromagnet in 82 of 96, made strong magnets' net moments 14% too large on average, and gave moments to 13 of 22 that have no magnetic order. Its competing phases and elements may have used any of our builds. Put on one zero, their energies agreed within 0.13 meV per atom in nine of ten, but about one magnetic run in fifty ended in another state."}, "notes": ["The moments are spins alone, and a site's is that within a sphere whose radius is about 0.4 of its atom's shortest bond.", "A label such as Co1 counts that element's sites, in the structure's order.", "Moments that are too large can reverse the polarisation's sign, as they do in iron.", "r²SCAN puts the magnetic metals Cr, Fe and Co too low in energy beside many of their compounds, so one that has been made can seem unstable, most of all where that element is among its competing phases.", "In our tests r²SCAN made most magnetic metals' net moments too large, a few by over half. A weak moment can be several times too large, and even a large one may not be real."], "caution": "Some of these results are doubtful; see the notes after them.", "values": {"magnetic_order": "ferromagnetic", "kind_of_order_is_decided_in_this_method": true, "net_moment_μB_per_formula_unit": 10.23, "magnetisation_T": 0.61, "site_moments_μB": {"Ba": -0.06, "Co1": 0.56, "Co2": 1.36, "B": -0.08}, "spin_polarisation_at_fermi_level_percent": -9, "list_of_orders": [{"order": "parallel spins", "energy_meV_per_magnetic_atom": 0}, {"order": "spins opposed in none of the Co2–Co2 pairs at 2.42 Å and 1/6 at 2.48 Å", "energy_meV_per_magnetic_atom": 8.2}, {"order": "spins opposed in 1/3 of the Co2–Co2 pairs at 2.42 Å and none at 2.48 Å (0.8 to 1.4 μB on only 5/6 of the Co)", "energy_meV_per_magnetic_atom": 45}, {"order": "spins opposed in none of the Co2–Co2 pairs at 2.42 Å and all at 2.48 Å", "energy_meV_per_magnetic_atom": 52}, {"order": "spins opposed in all of the Co2–Co2 pairs at 2.42 Å and none at 2.48 Å (1.4 μB on only half of the Co)", "energy_meV_per_magnetic_atom": 53}]}, "structure": {"cell": {"a": 9.502, "c": 7.466}, "sites": [["Ba", "3a", 0, 0, 0], ["Co", "18g", 0.3655, 0, 0.5], ["Co", "18h", 0.0936, 0.9064, 0.3749], ["B", "18h", 0.1449, 0.8551, 0.6272]], "relaxed_in": "r²SCAN", "starting_structure": "a guess, made by putting other elements into another crystal's structure, and relaxing or resizing it with learned potentials"}, "ground_state": {"method": "r²SCAN", "program": "dft", "energy_above_hull_meV_per_atom": 53}, "notes_on_the_results": {"notes": ["By their coarse meshes of k-points, the list's energies can be several meV off.", "The polarisation is averaged over about 0.1 eV, and is negative since it favours the minority spin.", "This is the lowest state found from 11 collinear starts. The list's distances and energies, per Co, are from rougher runs with fewer k-points, on the structure relaxed from parallel spins. With the two compared states relaxed and with the full k-points, the best other state lies 7.4 meV per Co higher. The best other state turns over less often than the simplest orders do, as with two layers up and two down, or unevenly, as with one spin in four. Against parallel spins, the lowest of the simplest lies at +39 meV per Co with the full k-points. The list leaves out further states, from +69 up."]}}